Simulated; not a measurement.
{"property": "binding of a point defect to a dislocation", "host": "Ge", "host_structure": "diamond-cubic", "dislocation": "Lomer edge dislocation", "burgers_vector": "1/2⟨110⟩, 4.02 Å long", "line": "⟨110⟩", "glide_plane": "{001}", "form": "5/7 ring (rings as seen along the line)", "defect": "interstitial N", "series": ["Interstitials at the Lomer edge dislocation in Ge, by defect", "Interstitial N at the dislocations of Ge, by dislocation", "Interstitial N at the Lomer edge dislocation in diamond-cubic elements, by host"], "definition": "The defect's energy in the perfect crystal less that at its best place found at the core, each over the same cell without it, so that a positive value means attraction. The defect is defined by the atoms added and removed, and may take any shape. The main value has the Fermi level 12% of the way up each method's own gap, which is about as near to the middle as the clean cores stay neutral in HSE06, and on each side the charge that HSE06 makes stable there, among those found. The cores' own bands keep their filling.", "cell": "A periodic cell of 560 atoms, 16.1 Å long along the line, has two straight dislocations of opposite sign. Each lies 20 Å from the nearest other, and the cell was strained to cancel its mean stress, except along the line. One dislocation takes the defect.", "method": "Plane-wave PAW DFT in our DFT code, at 0 K, with no vibrations or spin–orbit coupling. Every run has a cutoff of 330 eV (the middle of its fade, and below the program's default for many elements), with our DFT code's larger frozen core for Ge, and Gaussian smearing of 0.01 eV. r²SCAN relaxed the structures, at its own lattice. The values in HSE06 and a dielectric-dependent r²SCAN hybrid (5.6% exact exchange, which is 1/ε∞ in r²SCAN) are single points on those. Each supercell's energy follows our DFT code's search for lower electronic states, magnetic ones included. The reference is a perfect supercell of 576 atoms with the same length along the line. Forces are under 0.02 eV/Å, at the k-point (¼, ¼, ¼). Charged cells have Kumagai and Oba's correction, with r²SCAN's static permittivity (a mean of 17.7), and the two cells are aligned by the potential at the atoms farthest from the cores. A charge counts only where our own test finds its carriers bound to the defect, and not spread through the cell or along a core. A carrier that only a hybrid's own relaxation would trap is missed.", "search": "At the core the learned potential PET-MAD made 96 relaxations, from unlike hollows and other places and from random leaps. At each charge of the main search another learned potential relaxed 76 starts. In 112 more in all, the interstitial had changed places with a near atom. DFT relaxed 12 structures: the lowest of those, and at other charges its own lowest. The perfect crystal was searched likewise, with 9 in DFT.", "known_errors": "This kind of calculation missed its small check against measurements. In Si, r²SCAN binds neutral O 44% and neutral B 90% more strongly than measured, and neutral Au 53% more weakly, though measurements average over sites. A weaker check of sites, mostly against images of nitride alloys, passed with 9 of 10: in eight cases in GaN, AlN and diamond (four from one experiment) r²SCAN puts the solute on the observed side of the core, as its size alone would, and in GaN it picks the dislocation that gathers more Al, but not the one that gathers more Mg. Binding energies in other hosts, and the charge levels, are unchecked. In 15 repeats, a cell with 1.8 times the atoms changed r²SCAN's binding by 0.025 eV (3%) on average, and by up to 0.08 eV (20%) for a charged dopant in GaAs. In 5, a longer line changed it by 0.016 eV (1%) on average. In 29 random cases, two searches from different seeds, one twice as wide and neither with exchanges of atoms, gave main values within 0.05 eV in 25. For a vacancy and an interstitial in SiC they differed by 0.6 and 0.7 eV (19 and 66%). In 6 cases the energy at some charge differed by over 0.1 eV, so the other charges and the levels are less sure. On 67 bindings in 14 semiconductors, r²SCAN in VASP differed by 0.024 eV (2%) on average, and at most by 0.18 eV (43%), for Cu in InP. That leaves out five in which VASP ended in another spin state, and those in which it gave no value. In 58 tests of r²SCAN, PBEsol and RPBE on small cells, these settings gave forces within 0.5% of those at 600 eV with the default cores.", "doubts": ["Some of these results are doubtful; see the notes after them."], "charge": {"at_the_core": 1, "in_the_perfect_crystal": 1}, "binding_energy_eV": {"r²SCAN": 1.4, "HSE06": 1.46, "dielectric-dependent r²SCAN hybrid": 1.42}, "second_code": {"about": "r²SCAN single points on the same structures and k-points, in VASP at 520 eV with its own PAW files and from the same starting moments, with the charge +1 on both sides."}, "by_charge": {"+3": {"r²SCAN at the core": "leaves holes in a band", "r²SCAN in the perfect crystal": "not calculated"}, "+1": {"r²SCAN at the core": "3 Ge at 1.84–1.88 Å, 0.0 μB, and metastable, as freeing carriers to a band gains 0.16 eV", "r²SCAN in the perfect crystal": "3 Ge at 1.81–1.90 Å, 0.0 μB"}, "0": {"r²SCAN at the core": "leaves holes in a band", "r²SCAN in the perfect crystal": "3 Ge at 1.84–1.89 Å, 1.0 μB"}, "−1": {"r²SCAN at the core": "2 Ge at 1.78–1.79 Å, 0.0 μB", "r²SCAN in the perfect crystal": "2 Ge at 1.78 Å, 0.0 μB", "binding_eV": {"r²SCAN": 1.77, "HSE06": 1.81}}, "−3": {"r²SCAN at the core": "leaves electrons in a band", "r²SCAN in the perfect crystal": "not calculated"}}, "charge_levels": {"about": "Transitions between the charges that count, in eV above the perfect crystal's valence edge, so with no shallow, hydrogen-like ones. HSE06 has only the charges that r²SCAN makes stable, or nearly so, in or near its gap, at the core or in the crystal. The core's are given only within the window in which the clean core stays neutral, as judged by the clean array's bands and by opening a bond to trap two carriers.", "HSE06": {"crystal's_gap": 0.77, "in_the_perfect_crystal": {"+1/0": 0.31, "0/−1": 0.37}, "window": [0.05, 0.14], "at_the_core": "none found", "binding_eV_with_the_Fermi_level_at_the_window's_ends": [1.46, 1.46]}}, "by_place": {"about": "r²SCAN's binding at each unlike place that it relaxed, with the charge −1 there and in the perfect crystal. It leaves out 1 where the defect didn't hold that charge or the other dislocation changed, which may be lower. ", "columns": ["x from the core's middle (Å)", "y", "the clean site's volume (% over the crystal's)", "nearest atoms", "binding (eV)"], "rows": [[-0.8, -1.6, 11.1, "2 Ge at 1.78–1.79 Å", 1.77], [0.0, -3.3, 14.2, "3 Ge at 1.89–1.90 Å", 1.34], [4.2, -0.1, 6.1, "2 Ge at 1.78 Å"]]}, "structures_in_r²SCAN": {"about": "Of the main states. Atoms are given in Å from the guest, with z along the line, and at the core y normal to {001}. The crystal's nearest neighbours are 2.46 Å apart. An interstitial's clean site is the six nearest atoms of the clean cell. A Löwdin charge depends on its basis, and suits only a comparison of the two places.", "clean_core": {"period_ang": 4.02, "in_8.03_ang_of_line": {"rings_of_3_4_5_or_7_atoms": {"5": 4, "7": 4}, "atoms_without_their_four_usual_neighbours": {}}, "shortest_and_longest_bonds_ang": {"Ge–Ge": [2.37, 2.69]}, "least_and_greatest_bond_angle_deg": [97, 129]}, "at_the_core": {"ang_from_the_core's_middle": 6.7, "side": "the extra half-plane's (compressed)", "clean_site's_Voronoi_volume_percent_over_the_crystal's": -1.4, "electron's_potential_energy_at_the_clean_site_over_the_far_atoms'_eV": 0.05, "nearest_atoms": "3 Ge at 1.84–1.88 Å", "host_atoms_that_moved_over_0.3_bonds": 1, "Lowdin_charge_e": -0.82, "moment_added_to_the_cell_muB": 0.0, "charge_correction_eV": 0.04, "atoms": ["N 0.00 0.00 0.00", "Ge 0.86 -1.63 0.00", "Ge -1.77 0.61 0.00", "Ge 1.61 0.97 0.00", "Ge 1.78 2.12 2.11", "Ge 1.78 2.12 -2.12", "Ge -2.08 1.90 -2.05", "Ge -2.08 1.90 2.06", "Ge 0.83 -2.67 -2.19", "Ge 0.83 -2.67 2.20", "Ge 3.58 -0.75 0.00", "Ge -3.53 -1.07 0.01", "Ge -0.25 3.44 -2.05", "Ge -0.25 3.44 2.05", "Ge 0.22 -1.05 -4.01", "Ge 0.22 -1.05 4.02", "Ge -1.86 0.40 -4.00"]}, "in_the_perfect_crystal": {"nearest_atoms": "3 Ge at 1.81–1.90 Å", "host_atoms_that_moved_over_0.3_bonds": 0, "Lowdin_charge_e": -0.83, "moment_added_to_the_cell_muB": 0.0, "charge_correction_eV": 0.04, "atoms": ["N 0.00 0.00 0.00", "Ge -0.74 -1.05 -1.27", "Ge -0.28 1.82 -0.46", "Ge 0.76 -1.13 1.32", "Ge -0.48 -0.59 3.33", "Ge 1.97 2.70 -0.73", "Ge 3.14 -0.58 1.27", "Ge -1.64 2.70 1.35", "Ge 0.78 -1.60 -3.03", "Ge -3.03 -1.59 -0.85", "Ge 3.10 1.87 1.28", "Ge -0.46 1.86 3.33", "Ge -1.54 2.45 -2.63", "Ge 0.64 -3.71 1.11", "Ge 3.03 -0.64 -2.77", "Ge -3.94 -0.64 1.24"]}}, "notes_on_the_results": {"doubts": ["In r²SCAN the clean cell would itself take up charge at that Fermi level, so the neutral line isn't the true reference there.", "Our DFT code warned of gap_may_close in HSE06 and the dielectric-dependent r²SCAN hybrid.", "So whatever happens over about 5 Å from a core may owe more to the cell than to a lone dislocation."]}, "run_times": ["r²SCAN relaxation of the host alone in the dipole's cell, with a search for lower electronic states, in our DFT code (560 atoms): 370 s on 32 vCPUs (AMD EPYC).", "a search of a defect's sites and shapes, with the learned potential PET-MAD, 2 runs (560 to 576 atoms): 249 to 399 s each on 16 vCPUs (Intel Xeon).", "r²SCAN relaxation of the defect in the dipole's cell, with a search for lower electronic states, in our DFT code, 12 runs (561 atoms): 30 to 61 s each on one H100.", "relaxations with a learned potential, and not DFT, 14 runs (561 to 577 atoms): 7 to 21 s each on one shared H100.", "r²SCAN relaxation of the host after the guest has left, in the dipole's cell, with a search for lower electronic states, in our DFT code (560 atoms): 29 s on one H100.", "HSE06 single point of the defect in the dipole's cell, with a search for lower electronic states, in our DFT code, 2 runs (561 atoms): 51 s each on one H100.", "HSE06 single point of the host alone in the dipole's cell, with a search for lower electronic states, in our DFT code (560 atoms): 45 s on one H200.", "r²SCAN relaxation of carriers that the clean core traps, in the dipole's cell, with a search for lower electronic states, in our DFT code, 2 runs (560 atoms): 383 to 656 s each on 32 vCPUs (AMD EPYC).", "dielectric-dependent r²SCAN hybrid single point of the defect in the dipole's cell, with a search for lower electronic states, in our DFT code (561 atoms): 64 s on one H100.", "dielectric-dependent r²SCAN hybrid single point of the host alone in the dipole's cell, with a search for lower electronic states, in our DFT code (560 atoms): 55 s on one H200.", "r²SCAN relaxation of the host alone in the perfect supercell, with a search for lower electronic states, in our DFT code (576 atoms): 359 s on 32 vCPUs (AMD EPYC).", "r²SCAN relaxation of the defect in the perfect supercell, with a search for lower electronic states, in our DFT code, 8 runs (577 atoms): 441 to 1,499 s each on 32 vCPUs (AMD EPYC).", "r²SCAN relaxation of the defect in the perfect supercell, with a search for lower electronic states, in our DFT code (577 atoms): 54 s on one H100.", "HSE06 single point of the defect in the perfect supercell, with a search for lower electronic states, in our DFT code, 2 runs (577 atoms): 52 to 56 s each on one H100.", "HSE06 single point of the host alone in the perfect supercell, with a search for lower electronic states, in our DFT code (576 atoms): 46 s on one H200.", "HSE06 single point of the defect in the perfect supercell, with a search for lower electronic states, in our DFT code (577 atoms): 48 s on one H200.", "dielectric-dependent r²SCAN hybrid single point of the defect in the perfect supercell, with a search for lower electronic states, in our DFT code (577 atoms): 65 s on one H100.", "dielectric-dependent r²SCAN hybrid single point of the host alone in the perfect supercell, with a search for lower electronic states, in our DFT code (576 atoms): 62 s on one H200."]}